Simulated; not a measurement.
{"formula": "Y3CrGa3Ge2", "space_group": "P-62m", "property": "plasma frequency and Fermi velocity", "method": {"name": "r²SCAN", "program": "The DFT code and BoltzTraP2 26.3.1", "known_error": "In our tests on 28 metals, its plasma frequencies missed the measured ones by 13% in the median and were mostly too high, most of all in the magnets Fe and FeSn, at 1.7 and 2.6 times the measured."}, "notes": ["BoltzTraP2 interpolated the bands from 360 irreducible k-points. The sums over the Fermi surface are at 300 K, without spin–orbit coupling. The plasma frequency is Drude's, unscreened. All electrons are taken to have one mean free path λ, which isn't calculated. Correlations that make electrons heavier are left out.", "These are the figures of the magnetic order that is given, and can change much with that order.", "The remaining notes are on the crystal's structure and ground state.", "r²SCAN puts the magnetic metals Cr, Fe and Co too low in energy beside many of their compounds, so one that has been made can seem unstable, most of all where that element is among its competing phases.", "r²SCAN can give a metal moments that are too large, or that the real one lacks, and can choose the wrong order."], "structure": {"cell": {"a": 7.02, "c": 4.202}, "sites": [["Y", "3f", 0.413, 0, 0], ["Cr", "1a", 0, 0, 0], ["Ga", "3g", 0.7615, 0, 0.5], ["Ge", "2d", "1/3", "2/3", 0.5]], "relaxed_in": "r²SCAN", "starting_structure": "a calculated one from the Alexandria database"}, "values": {"plasma_frequency_eV": 2.55, "rms_fermi_velocity_1e5_m_per_s": 4.76, "resistivity_times_mean_free_path_1e-16_ohm_m2": 37.5, "lowest_plasma_frequency_eV": 2.36, "highest_plasma_frequency_eV": 2.88, "resistivity_times_mean_free_path_along_best_axis_1e-16_ohm_m2": 29.7, "resistivity_times_mean_free_path_along_worst_axis_1e-16_ohm_m2": 43.1}, "ground_state": {"method": "r²SCAN", "program": "dft", "energy_above_hull_meV_per_atom": 43, "magnetic_order": "antiferromagnetic"}, "notes_on_the_results": {"notes": ["The plasma frequency is 2.36 eV in the ab plane and 2.88 along c, with a root mean square of 2.55. On their own k-mesh, these sums have 0.22 states per eV and atom at the Fermi level.", "The resistivity times λ is 43.1 × 10⁻¹⁶ Ω m² in the ab plane and 29.7 along c, with a harmonic mean of 37.5."]}, "run_times": {"this_property": ["r²SCAN single point with band energies, 7 runs (18 atoms, 294 k-points, spin-polarised): from 25 s (bands at 32 k-points) to 1.8 min (bands at 320 k-points) on 16 vCPUs, summing to 9.6 min.", "BoltzTraP2, band interpolation and Boltzmann transport, 4 runs (18 atoms): from 2 s (14 bands, 32 irreducible k-points) to 5 s (18 bands, 360 irreducible k-points) on 4 vCPUs (Intel Xeon), summing to 16 s.", "Together these used 2.6 vCPU-hours."]}}